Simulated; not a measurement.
{"material": "amorphous Al₀.₈Si₀.₂O₀.₉₇N₀.₄₂ on 4H-SiC", "family": "amorphous insulators on GaN and silicon carbide", "design": {"channel": "4H-SiC", "host": "Al", "guest": "Si", "share": 0.2, "nitrogen": 0.3}, "what": "one periodic stack of amorphous Al₀.₈Si₀.₂O₀.₉₇N₀.₄₂ and 4H-SiC(0001), with two interfaces", "formula": "Al40C120H24N24O56Si130", "method": "Quenched from the melt with the learned potential PET-MAD, and partly relaxed in r²SCAN with the channel's inner planes held. The barriers use this stack's line-up, HSE06 edges for the channel, and dielectric-dependent PBE0 edges for the vibrating glass. The channel is two mirrored halves, whose backs are capped with hydrogen and face each other across a gap.", "check_against_measurements": {"summary": "Barriers for holes were compared with 18 photoemission values from three groups, mostly of simple oxides on GaN. A change of insulator within one group's values was 0.63 eV off, against 1.03 eV for predicting no change, but among the metal oxides alone it was hardly better than predicting no change. Barriers for electrons failed the same check (1.6 eV off, no better than no change), and oxynitrides, the interface's own dipole and the other properties are unchecked.", "properties": {"barrier for holes": {"bar": "missed, with an error in a change of 0.63 eV, where 0.5 was allowed and predicting no change gives 1.03", "least_change_taken_as_resolved": "0.65 eV"}}, "failed": {"barrier for electrons": "an error in a change of 1.63 eV, against a bar of 0.50 and 1.60 for predicting no change"}}, "known_limit": "Against 12 measured cases on GaN and SiC, ten of this method's conduction edges were within about 0.8 eV, as often high as low. MgO's was about 3 eV too low, and that of an oxide of Al and Ti 1.5 eV too high. So a change in the barrier for electrons between insulators was no better than predicting none.", "caveats": ["By our own rule, a cell is partly crystallised if its cations' strongest Bragg peak is over half a perfect crystal's. Glassy ones have 0.15 to 0.4 of it, and some lie between.", "The hybrid's gaps of these glasses can miss those of real films by about 2 eV either way. Silica's is 9.9 eV against a measured 8.9 (Afanas'ev and Stesmans, 2000), and MgO's barriers on GaN are 2.3 eV for holes and 0.1 for electrons, against a measured 1.2 and 2.8 (Supardan and colleagues, 2019)."], "against_photoemission": "This very pair wasn't compared. In the check's Al₂O₃ on 4H-SiC, the insulator's conduction edge over the channel's valence edge is 0.82 eV below one group's measured value, and the barrier for holes is 0.71 eV above one group's measured value. Nitrogen moves the valence edge, and this design may miss by another amount.", "quench_ps": 13.8, "partly_crystallised": false, "strongest_bragg_peak_of_the_cations": 0.427, "barriers_ev": {"electrons": 1.6, "holes": 1.164}, "r2scan_gap_at_one_k_point_ev": 2.082, "largest_force_left_ev_angstrom": 0.036, "structure_from_learned_potential": {"lattice_angstrom": [[9.228, 5.328, 0.0], [-9.228, 5.328, 0.0], [0.0, 0.0, 44.643]], "sites_fractional": [["Si", 0.0018, 0.5051, 0.6117], ["Si", 0.1716, 0.8394, 0.6146], ["Si", 0.0017, 0.0016, 0.6146], ["Si", 0.1763, 0.3411, 0.6147], ["Si", 0.3329, 0.6716, 0.6149], ["Si", 0.3344, 0.1695, 0.612], ["Si", 0.5028, 0.5004, 0.6146], ["Si", 0.6723, 0.8372, 0.6131], ["Si", 0.5098, 0.0054, 0.615], ["Si", 0.6619, 0.3321, 0.6119], ["Si", 0.8345, 0.6685, 0.6134], ["Si", 0.8414, 0.1833, 0.616], ["C", 0.1694, 0.6728, 0.5997], ["C", 0.3394, 0.0037, 0.6002], ["C", 0.1673, 0.1699, 0.6005], ["C", 0.3389, 0.5074, 0.6007], ["C", 0.5023, 0.8355, 0.601], ["C", 0.4984, 0.3355, 0.5982], ["C", 0.6677, 0.6683, 0.5998], ["C", 0.8378, 0.009, 0.6009], ["C", 0.6708, 0.1703, 0.5995], ["C", 0.8314, 0.5005, 0.5994], ["C", 0.003, 0.8356, 0.6002], ["C", 0.0083, 0.3398, 0.6001], ["Si", 0.1674, 0.668, 0.5573], ["Si", 0.3348, 0.0006, 0.5576], ["Si", 0.1662, 0.1672, 0.5576], ["Si", 0.3344, 0.5017, 0.5578], ["Si", 0.5, 0.8335, 0.5578], ["Si", 0.4995, 0.3336, 0.5567], ["Si", 0.6664, 0.6667, 0.5575], ["Si", 0.8343, 0.0023, 0.558], ["Si", 0.6672, 0.1667, 0.5574], ["Si", 0.8327, 0.5001, 0.5571], ["Si", 0.0006, 0.8335, 0.5576], ["Si", 0.0013, 0.3335, 0.5576], ["C", 0.1667, 0.5, 0.5435], ["C", 0.3333, 0.8333, 0.5435], ["C", 0.1667, 1.0, 0.5435], ["C", 0.3333, 0.3333, 0.5435], ["C", 0.5, 0.6667, 0.5435], ["C", 0.5, 0.1667, 0.5435], ["C", 0.6667, 0.5, 0.5435], ["C", 0.8333, 0.8333, 0.5435], ["C", 0.6667, 1.0, 0.5435], ["C", 0.8333, 0.3333, 0.5435], ["C", 0.0, 0.6667, 0.5435], ["C", 0.0, 0.1667, 0.5435], ["Si", 0.1667, 0.5, 0.5011], ["Si", 0.3333, 0.8333, 0.5011], ["Si", 0.1667, 1.0, 0.5011], ["Si", 0.3333, 0.3333, 0.5011], ["Si", 0.5, 0.6667, 0.5011], ["Si", 0.5, 0.1667, 0.5011], ["Si", 0.6667, 0.5, 0.5011], ["Si", 0.8333, 0.8333, 0.5011], ["Si", 0.6667, 1.0, 0.5011], ["Si", 0.8333, 0.3333, 0.5011], ["Si", 0.0, 0.6667, 0.5011], ["Si", 0.0, 0.1667, 0.5011], ["C", 0.1667, 0.6667, 0.4869], ["C", 0.3333, 0.0, 0.4869], ["C", 0.1667, 0.1667, 0.4869], ["C", 0.3333, 0.5, 0.4869], ["C", 0.5, 0.8333, 0.4869], ["C", 0.5, 0.3333, 0.4869], ["C", 0.6667, 0.6667, 0.4869], ["C", 0.8333, 0.0, 0.4869], ["C", 0.6667, 0.1667, 0.4869], ["C", 0.8333, 0.5, 0.4869], ["C", 0.0, 0.8333, 0.4869], ["C", 0.0, 0.3333, 0.4869], ["Si", 0.1667, 0.6667, 0.4446], ["Si", 0.3333, 0.0, 0.4446], ["Si", 0.1667, 0.1667, 0.4446], ["Si", 0.3333, 0.5, 0.4446], ["Si", 0.5, 0.8333, 0.4446], ["Si", 0.5, 0.3333, 0.4446], ["Si", 0.6667, 0.6667, 0.4446], ["Si", 0.8333, 0.0, 0.4446], ["Si", 0.6667, 0.1667, 0.4446], ["Si", 0.8333, 0.5, 0.4446], ["Si", 0.0, 0.8333, 0.4446], ["Si", 0.0, 0.3333, 0.4446], ["C", 1.0, 0.5, 0.4307], ["C", 0.1667, 0.8333, 0.4307], ["C", 0.0, 0.0, 0.4307], ["C", 0.1667, 0.3333, 0.4307], ["C", 0.3333, 0.6667, 0.4307], ["C", 0.3333, 0.1667, 0.4307], ["C", 0.5, 0.5, 0.4307], ["C", 0.6667, 0.8333, 0.4307], ["C", 0.5, 1.0, 0.4307], ["C", 0.6667, 0.3333, 0.4307], ["C", 0.8333, 0.6667, 0.4307], ["C", 0.8333, 0.1667, 0.4307], ["Si", 1.0, 0.5, 0.3883], ["Si", 0.1667, 0.8333, 0.3883], ["Si", 0.0, 0.0, 0.3883], ["Si", 0.1667, 0.3333, 0.3883], ["Si", 0.3333, 0.6667, 0.3883], ["Si", 0.3333, 0.1667, 0.3883], ["Si", 0.5, 0.5, 0.3883], ["Si", 0.6667, 0.8333, 0.3883], ["Si", 0.5, 1.0, 0.3883], ["Si", 0.6667, 0.3333, 0.3883], ["Si", 0.8333, 0.6667, 0.3883], ["Si", 0.8333, 0.1667, 0.3883], ["C", 0.1667, 0.6667, 0.3741], ["C", 0.3333, 0.0, 0.3741], ["C", 0.1667, 0.1667, 0.3741], ["C", 0.3333, 0.5, 0.3741], ["C", 0.5, 0.8333, 0.3741], ["C", 0.5, 0.3333, 0.3741], ["C", 0.6667, 0.6667, 0.3741], ["C", 0.8333, 0.0, 0.3741], ["C", 0.6667, 0.1667, 0.3741], ["C", 0.8333, 0.5, 0.3741], ["C", 0.0, 0.8333, 0.3741], ["C", 0.0, 0.3333, 0.3741], ["H", 0.1667, 0.6667, 0.3502], ["H", 0.3333, 0.0, 0.3502], ["H", 0.1667, 0.1667, 0.3502], ["H", 0.3333, 0.5, 0.3502], ["H", 0.5, 0.8333, 0.3502], ["H", 0.5, 0.3333, 0.3502], ["H", 0.6667, 0.6667, 0.3502], ["H", 0.8333, 0.0, 0.3502], ["H", 0.6667, 0.1667, 0.3502], ["H", 0.8333, 0.5, 0.3502], ["H", 0.0, 0.8333, 0.3502], ["H", 0.0, 0.3333, 0.3502], ["Si", 0.9974, 0.4959, 0.0001], ["Si", 0.1658, 0.8312, 0.0008], ["Si", 0.0062, 0.0038, 0.9998], ["Si", 0.1703, 0.3343, 0.0014], ["Si", 0.331, 0.664, 0.0014], ["Si", 0.3354, 0.1703, 0.0016], ["Si", 0.4996, 0.5063, 0.9995], ["Si", 0.6691, 0.8341, 0.9992], ["Si", 0.5031, 0.9993, 0.9988], ["Si", 0.6639, 0.3335, 0.9993], ["Si", 0.8353, 0.6708, 0.9985], ["Si", 0.8344, 0.1684, 0.9994], ["C", 0.1644, 0.6642, 0.014], ["C", 0.3351, 0.9993, 0.0128], ["C", 0.1678, 0.1684, 0.0157], ["C", 0.3331, 0.5013, 0.0153], ["C", 0.4994, 0.8312, 0.0135], ["C", 0.5017, 0.3381, 0.0139], ["C", 0.6687, 0.6686, 0.0138], ["C", 0.8356, 0.0023, 0.013], ["C", 0.6676, 0.1677, 0.0135], ["C", 0.8333, 0.5003, 0.0128], ["C", 0.0021, 0.8347, 0.0142], ["C", 0.0001, 0.3326, 0.0136], ["Si", 0.1659, 0.666, 0.0568], ["Si", 0.3337, 0.9998, 0.0561], ["Si", 0.1665, 0.1668, 0.0571], ["Si", 0.3337, 0.5003, 0.057], ["Si", 0.5001, 0.8328, 0.0562], ["Si", 0.5007, 0.3347, 0.0563], ["Si", 0.6671, 0.6671, 0.0561], ["Si", 0.8338, 0.0005, 0.056], ["Si", 0.6668, 0.1668, 0.0561], ["Si", 0.8331, 0.5001, 0.0559], ["Si", 0.0001, 0.8336, 0.0564], ["Si", 0.9995, 0.3327, 0.0565], ["C", 0.1667, 0.5, 0.0704], ["C", 0.3333, 0.8333, 0.0704], ["C", 0.1667, 1.0, 0.0704], ["C", 0.3333, 0.3333, 0.0704], ["C", 0.5, 0.6667, 0.0704], ["C", 0.5, 0.1667, 0.0704], ["C", 0.6667, 0.5, 0.0704], ["C", 0.8333, 0.8333, 0.0704], ["C", 0.6667, 1.0, 0.0704], ["C", 0.8333, 0.3333, 0.0704], ["C", 0.0, 0.6667, 0.0704], ["C", 0.0, 0.1667, 0.0704], ["Si", 0.1667, 0.5, 0.1128], ["Si", 0.3333, 0.8333, 0.1128], ["Si", 0.1667, 1.0, 0.1128], ["Si", 0.3333, 0.3333, 0.1128], ["Si", 0.5, 0.6667, 0.1128], ["Si", 0.5, 0.1667, 0.1128], ["Si", 0.6667, 0.5, 0.1128], ["Si", 0.8333, 0.8333, 0.1128], ["Si", 0.6667, 1.0, 0.1128], ["Si", 0.8333, 0.3333, 0.1128], ["Si", 0.0, 0.6667, 0.1128], ["Si", 0.0, 0.1667, 0.1128], ["C", 0.1667, 0.6667, 0.1269], ["C", 0.3333, 0.0, 0.1269], ["C", 0.1667, 0.1667, 0.1269], ["C", 0.3333, 0.5, 0.1269], ["C", 0.5, 0.8333, 0.1269], ["C", 0.5, 0.3333, 0.1269], ["C", 0.6667, 0.6667, 0.1269], ["C", 0.8333, 0.0, 0.1269], ["C", 0.6667, 0.1667, 0.1269], ["C", 0.8333, 0.5, 0.1269], ["C", 0.0, 0.8333, 0.1269], ["C", 0.0, 0.3333, 0.1269], ["Si", 0.1667, 0.6667, 0.1692], ["Si", 0.3333, 0.0, 0.1692], ["Si", 0.1667, 0.1667, 0.1692], ["Si", 0.3333, 0.5, 0.1692], ["Si", 0.5, 0.8333, 0.1692], ["Si", 0.5, 0.3333, 0.1692], ["Si", 0.6667, 0.6667, 0.1692], ["Si", 0.8333, 0.0, 0.1692], ["Si", 0.6667, 0.1667, 0.1692], ["Si", 0.8333, 0.5, 0.1692], ["Si", 0.0, 0.8333, 0.1692], ["Si", 0.0, 0.3333, 0.1692], ["C", 1.0, 0.5, 0.1832], ["C", 0.1667, 0.8333, 0.1832], ["C", 0.0, 0.0, 0.1832], ["C", 0.1667, 0.3333, 0.1832], ["C", 0.3333, 0.6667, 0.1832], ["C", 0.3333, 0.1667, 0.1832], ["C", 0.5, 0.5, 0.1832], ["C", 0.6667, 0.8333, 0.1832], ["C", 0.5, 1.0, 0.1832], ["C", 0.6667, 0.3333, 0.1832], ["C", 0.8333, 0.6667, 0.1832], ["C", 0.8333, 0.1667, 0.1832], ["Si", 1.0, 0.5, 0.2256], ["Si", 0.1667, 0.8333, 0.2256], ["Si", 0.0, 0.0, 0.2256], ["Si", 0.1667, 0.3333, 0.2256], ["Si", 0.3333, 0.6667, 0.2256], ["Si", 0.3333, 0.1667, 0.2256], ["Si", 0.5, 0.5, 0.2256], ["Si", 0.6667, 0.8333, 0.2256], ["Si", 0.5, 1.0, 0.2256], ["Si", 0.6667, 0.3333, 0.2256], ["Si", 0.8333, 0.6667, 0.2256], ["Si", 0.8333, 0.1667, 0.2256], ["C", 0.1667, 0.6667, 0.2397], ["C", 0.3333, 0.0, 0.2397], ["C", 0.1667, 0.1667, 0.2397], ["C", 0.3333, 0.5, 0.2397], ["C", 0.5, 0.8333, 0.2397], ["C", 0.5, 0.3333, 0.2397], ["C", 0.6667, 0.6667, 0.2397], ["C", 0.8333, 0.0, 0.2397], ["C", 0.6667, 0.1667, 0.2397], ["C", 0.8333, 0.5, 0.2397], ["C", 0.0, 0.8333, 0.2397], ["C", 0.0, 0.3333, 0.2397], ["H", 0.1667, 0.6667, 0.2637], ["H", 0.3333, 0.0, 0.2637], ["H", 0.1667, 0.1667, 0.2637], ["H", 0.3333, 0.5, 0.2637], ["H", 0.5, 0.8333, 0.2637], ["H", 0.5, 0.3333, 0.2637], ["H", 0.6667, 0.6667, 0.2637], ["H", 0.8333, 0.0, 0.2637], ["H", 0.6667, 0.1667, 0.2637], ["H", 0.8333, 0.5, 0.2637], ["H", 0.0, 0.8333, 0.2637], ["H", 0.0, 0.3333, 0.2637], ["O", 0.7984, 0.7765, 0.7944], ["O", 0.8663, 0.6339, 0.8771], ["Al", 0.1473, 0.1683, 0.7366], ["Al", 0.4472, 0.0917, 0.798], ["Al", 0.2181, 0.507, 0.6756], ["O", 0.1551, 0.8002, 0.7452], ["Al", 0.6696, 0.634, 0.7344], ["O", 0.7593, 0.4682, 0.8129], ["N", 0.9688, 0.4695, 0.7479], ["O", 0.3291, 0.1807, 0.9656], ["O", 0.8284, 0.172, 0.9606], ["N", 0.9731, 0.9707, 0.7514], ["Al", 0.4143, 0.3672, 0.7804], ["Al", 0.3317, 0.9165, 0.7306], ["O", 0.3583, 0.5184, 0.6996], ["N", 0.5283, 0.5044, 0.8531], ["Si", 0.6392, 0.9968, 0.8709], ["N", 0.1132, 0.6285, 0.9048], ["Al", 0.4824, 0.1655, 0.6695], ["N", 0.4338, 0.2569, 0.8101], ["Al", 0.1795, 0.5053, 0.8845], ["O", 0.6656, 0.3192, 0.7433], ["O", 0.5215, 0.9955, 0.9629], ["O", 0.3011, 0.4153, 0.8025], ["Al", 0.0079, 0.8432, 0.9465], ["O", 0.7809, 0.3356, 0.9132], ["Al", 0.7145, 0.0183, 0.6679], ["O", 0.8187, 0.6635, 0.6499], ["O", 0.5042, 0.4785, 0.6513], ["O", 0.7939, 0.1343, 0.7462], ["Al", 0.8328, 0.82, 0.6757], ["N", 0.8383, 0.6299, 0.7428], ["Al", 0.6787, 0.573, 0.8834], ["Al", 0.9209, 0.3327, 0.9352], ["N", 0.0383, 0.0175, 0.9617], ["O", 0.213, 0.3658, 0.6516], ["O", 0.6198, 0.2917, 0.8613], ["O", 0.9635, 0.4608, 0.8541], ["Al", 0.6079, 0.717, 0.7834], ["O", 0.6343, 0.322, 0.6484], ["O", 0.1734, 0.3386, 0.8596], ["Al", 0.6686, 0.6301, 0.9415], ["O", 0.1947, 0.1814, 0.6974], ["N", 0.4914, 0.5341, 0.9616], ["O", 0.1593, 0.5746, 0.8017], ["N", 0.523, 0.0088, 0.6549], ["Al", 0.7962, 0.1489, 0.8164], ["Al", 0.6808, 0.4923, 0.6734], ["O", 0.0038, 0.8636, 0.697], ["N", 0.3415, 0.0258, 0.6973], ["O", 0.0146, 0.3278, 0.9034], ["O", 0.0727, 0.9817, 0.81], ["O", 0.2095, 0.1923, 0.9156], ["O", 0.3096, 0.5202, 0.9127], ["N", 0.6232, 0.7837, 0.7431], ["O", 0.7966, 0.9649, 0.6964], ["O", 0.0001, 0.5041, 0.6477], ["Al", 0.9956, 0.8141, 0.7349], ["O", 0.7064, 0.7245, 0.9067], ["N", 0.9685, 0.0225, 0.8789], ["N", 0.8404, 0.6899, 0.9607], ["O", 0.3308, 0.1681, 0.6496], ["Al", 0.6679, 0.9965, 0.9455], ["N", 0.6451, 0.8498, 0.859], ["O", 0.6353, 0.4718, 0.9176], ["O", 0.9875, 0.6552, 0.7947], ["Si", 0.458, 0.1366, 0.8774], ["Al", 0.994, 0.2019, 0.8739], ["Al", 0.154, 0.6542, 0.9438], ["Si", 0.9121, 0.3785, 0.674], ["O", 0.8533, 0.0374, 0.8], ["O", 0.1455, 0.8035, 0.8571], ["Al", 0.3226, 0.3259, 0.8423], ["Si", 0.6192, 0.3137, 0.927], ["Si", 0.0375, 0.7135, 0.8864], ["O", 0.6756, 0.8498, 0.9624], ["N", 0.188, 0.3365, 0.9627], ["N", 0.4669, 0.704, 0.8078], ["N", 0.2913, 0.1164, 0.8621], ["O", 0.1933, 0.8573, 0.6516], ["N", 0.8092, 0.4365, 0.6927], ["N", 0.7965, 0.1591, 0.8581], ["O", 0.1027, 0.281, 0.7533], ["O", 0.3202, 0.6563, 0.8597], ["O", 0.3351, 0.2458, 0.7493], ["Al", 0.6516, 0.1568, 0.7599], ["O", 0.3165, 0.9285, 0.8154], ["Al", 0.4969, 0.674, 0.8472], ["Si", 0.3284, 0.4977, 0.947], ["O", 0.0536, 0.4107, 0.6933], ["Al", 0.4252, 0.6749, 0.7263], ["Al", 0.8056, 0.3293, 0.8723], ["O", 0.6901, 0.6449, 0.6951], ["Al", 0.3282, 0.8231, 0.8482], ["N", 0.4781, 0.9906, 0.866], ["Al", 0.1405, 0.0491, 0.8912], ["Al", 0.785, 0.8907, 0.8874], ["Al", 0.1893, 0.9656, 0.8339], ["Al", 0.3468, 0.8624, 0.6725], ["O", 0.1476, 0.802, 0.963], ["O", 0.0692, 0.8609, 0.9083], ["N", 0.4831, 0.1692, 0.9133], ["N", 0.5804, 0.535, 0.7702], ["Al", 0.7936, 0.9671, 0.7357], ["O", 0.9131, 0.3165, 0.7989], ["O", 0.6991, 0.9972, 0.9074], ["Si", 0.8304, 0.4679, 0.7304], ["N", 0.8384, 0.2062, 0.6547], ["Si", 0.1872, 0.1789, 0.9504], ["Si", 0.9342, 0.9507, 0.7906], ["Al", 0.3494, 0.3506, 0.679], ["Al", 0.5939, 0.3896, 0.8313], ["Al", 0.8012, 0.6072, 0.7855], ["O", 0.3133, 0.6766, 0.6529], ["O", 0.2996, 0.636, 0.9632], ["Al", 0.9625, 0.3061, 0.7603], ["O", 0.4996, 0.3221, 0.6952], ["N", 0.4537, 0.0612, 0.7555], ["Al", 0.4609, 0.2115, 0.7298], ["O", 0.3053, 0.6127, 0.7573], ["O", 0.659, 0.3299, 0.9629], ["O", 0.6324, 0.126, 0.7997], ["O", 0.0055, 0.4876, 0.9618], ["O", 0.0047, 0.9838, 0.6511], ["Al", 0.162, 0.0116, 0.6776], ["Si", 0.3088, 0.5731, 0.7936], ["Al", 0.9538, 0.4916, 0.8157], ["O", 0.373, 0.7951, 0.7087], ["O", 0.6926, 0.8525, 0.6498], ["Al", 0.101, 0.6344, 0.7673]]}, "structure_after_r2scan": {"lattice_angstrom": [[9.228, 5.328, 0.0], [-9.228, 5.328, 0.0], [0.0, 0.0, 44.643]], "sites_fractional": [["Si", 0.9996, 0.5019, 0.6118], ["Si", 0.1698, 0.8362, 0.6145], ["Si", 0.9997, 0.9978, 0.6147], ["Si", 0.1741, 0.3376, 0.6146], ["Si", 0.331, 0.6678, 0.6147], ["Si", 0.3326, 0.1667, 0.6122], ["Si", 0.5008, 0.497, 0.6147], ["Si", 0.6706, 0.8339, 0.613], ["Si", 0.508, 0.0025, 0.6151], ["Si", 0.6603, 0.3292, 0.6119], ["Si", 0.8325, 0.6652, 0.6134], ["Si", 0.8394, 0.1795, 0.616], ["C", 0.1675, 0.6696, 0.5997], ["C", 0.3378, 0.0013, 0.6002], ["C", 0.1655, 0.1668, 0.6005], ["C", 0.3371, 0.5043, 0.6006], ["C", 0.5006, 0.8326, 0.601], ["C", 0.4969, 0.3327, 0.5982], ["C", 0.6661, 0.6656, 0.5998], ["C", 0.8362, 0.0057, 0.6008], ["C", 0.6693, 0.1677, 0.5994], ["C", 0.83, 0.4979, 0.5993], ["C", 0.0013, 0.8325, 0.6001], ["C", 0.0065, 0.3371, 0.6], ["Si", 0.167, 0.6675, 0.5575], ["Si", 0.3347, 0.0002, 0.5577], ["Si", 0.1659, 0.1667, 0.5577], ["Si", 0.3343, 0.5012, 0.5578], ["Si", 0.4997, 0.833, 0.5579], ["Si", 0.4992, 0.3333, 0.5568], ["Si", 0.666, 0.6661, 0.5575], ["Si", 0.8343, 0.0019, 0.5581], ["Si", 0.6669, 0.1663, 0.5575], ["Si", 0.8323, 0.4996, 0.5572], ["Si", 0.0003, 0.8329, 0.5577], ["Si", 0.001, 0.3331, 0.5577], ["C", 0.1667, 0.5, 0.5435], ["C", 0.3333, 0.8333, 0.5435], ["C", 0.1667, 1.0, 0.5435], ["C", 0.3333, 0.3333, 0.5435], ["C", 0.5, 0.6667, 0.5435], ["C", 0.5, 0.1667, 0.5435], ["C", 0.6667, 0.5, 0.5435], ["C", 0.8333, 0.8333, 0.5435], ["C", 0.6667, 1.0, 0.5435], ["C", 0.8333, 0.3333, 0.5435], ["C", 0.0, 0.6667, 0.5435], ["C", 0.0, 0.1667, 0.5435], ["Si", 0.1667, 0.5, 0.5011], ["Si", 0.3333, 0.8333, 0.5011], ["Si", 0.1667, 1.0, 0.5011], ["Si", 0.3333, 0.3333, 0.5011], ["Si", 0.5, 0.6667, 0.5011], ["Si", 0.5, 0.1667, 0.5011], ["Si", 0.6667, 0.5, 0.5011], ["Si", 0.8333, 0.8333, 0.5011], ["Si", 0.6667, 1.0, 0.5011], ["Si", 0.8333, 0.3333, 0.5011], ["Si", 0.0, 0.6667, 0.5011], ["Si", 0.0, 0.1667, 0.5011], ["C", 0.1667, 0.6667, 0.4869], ["C", 0.3333, 0.0, 0.4869], ["C", 0.1667, 0.1667, 0.4869], ["C", 0.3333, 0.5, 0.4869], ["C", 0.5, 0.8333, 0.4869], ["C", 0.5, 0.3333, 0.4869], ["C", 0.6667, 0.6667, 0.4869], ["C", 0.8333, 0.0, 0.4869], ["C", 0.6667, 0.1667, 0.4869], ["C", 0.8333, 0.5, 0.4869], ["C", 0.0, 0.8333, 0.4869], ["C", 0.0, 0.3333, 0.4869], ["Si", 0.1667, 0.6667, 0.4446], ["Si", 0.3333, 0.0, 0.4446], ["Si", 0.1667, 0.1667, 0.4446], ["Si", 0.3333, 0.5, 0.4446], ["Si", 0.5, 0.8333, 0.4446], ["Si", 0.5, 0.3333, 0.4446], ["Si", 0.6667, 0.6667, 0.4446], ["Si", 0.8333, 0.0, 0.4446], ["Si", 0.6667, 0.1667, 0.4446], ["Si", 0.8333, 0.5, 0.4446], ["Si", 0.0, 0.8333, 0.4446], ["Si", 0.0, 0.3333, 0.4446], ["C", 1.0, 0.5, 0.4307], ["C", 0.1667, 0.8333, 0.4307], ["C", 0.0, 0.0, 0.4307], ["C", 0.1667, 0.3333, 0.4307], ["C", 0.3333, 0.6667, 0.4307], ["C", 0.3333, 0.1667, 0.4307], ["C", 0.5, 0.5, 0.4307], ["C", 0.6667, 0.8333, 0.4307], ["C", 0.5, 1.0, 0.4307], ["C", 0.6667, 0.3333, 0.4307], ["C", 0.8333, 0.6667, 0.4307], ["C", 0.8333, 0.1667, 0.4307], ["Si", 1.0, 0.5, 0.3883], ["Si", 0.1667, 0.8333, 0.3883], ["Si", 0.0, 0.0, 0.3883], ["Si", 0.1667, 0.3333, 0.3883], ["Si", 0.3333, 0.6667, 0.3883], ["Si", 0.3333, 0.1667, 0.3883], ["Si", 0.5, 0.5, 0.3883], ["Si", 0.6667, 0.8333, 0.3883], ["Si", 0.5, 1.0, 0.3883], ["Si", 0.6667, 0.3333, 0.3883], ["Si", 0.8333, 0.6667, 0.3883], ["Si", 0.8333, 0.1667, 0.3883], ["C", 0.1667, 0.6667, 0.3741], ["C", 0.3333, 0.0, 0.3741], ["C", 0.1667, 0.1667, 0.3741], ["C", 0.3333, 0.5, 0.3741], ["C", 0.5, 0.8333, 0.3741], ["C", 0.5, 0.3333, 0.3741], ["C", 0.6667, 0.6667, 0.3741], ["C", 0.8333, 0.0, 0.3741], ["C", 0.6667, 0.1667, 0.3741], ["C", 0.8333, 0.5, 0.3741], ["C", 0.0, 0.8333, 0.3741], ["C", 0.0, 0.3333, 0.3741], ["H", 0.1667, 0.6667, 0.3502], ["H", 0.3333, 0.0, 0.3502], ["H", 0.1667, 0.1667, 0.3502], ["H", 0.3333, 0.5, 0.3502], ["H", 0.5, 0.8333, 0.3502], ["H", 0.5, 0.3333, 0.3502], ["H", 0.6667, 0.6667, 0.3502], ["H", 0.8333, 0.0, 0.3502], ["H", 0.6667, 0.1667, 0.3502], ["H", 0.8333, 0.5, 0.3502], ["H", 0.0, 0.8333, 0.3502], ["H", 0.0, 0.3333, 0.3502], ["Si", 0.995, 0.4933, 0.0001], ["Si", 0.1636, 0.8287, 0.0007], ["Si", 0.0039, 0.0012, 0.9999], ["Si", 0.1683, 0.3318, 0.0013], ["Si", 0.3293, 0.662, 0.0014], ["Si", 0.3335, 0.168, 0.0014], ["Si", 0.4975, 0.504, 0.9994], ["Si", 0.6671, 0.8328, 0.9993], ["Si", 0.5007, 0.9973, 0.9989], ["Si", 0.6616, 0.3305, 0.9993], ["Si", 0.8322, 0.6678, 0.9985], ["Si", 0.8317, 0.166, 0.9994], ["C", 0.1627, 0.6622, 0.014], ["C", 0.3329, 0.9974, 0.0128], ["C", 0.1663, 0.1663, 0.0158], ["C", 0.3312, 0.4994, 0.0153], ["C", 0.4973, 0.8294, 0.0136], ["C", 0.4999, 0.3358, 0.0139], ["C", 0.6664, 0.6668, 0.0139], ["C", 0.834, 0.0007, 0.0132], ["C", 0.6657, 0.1659, 0.0137], ["C", 0.831, 0.4979, 0.0128], ["C", 0.9997, 0.832, 0.0143], ["C", 0.9984, 0.3303, 0.0135], ["Si", 0.1656, 0.6657, 0.0566], ["Si", 0.3333, 0.9994, 0.056], ["Si", 0.1663, 0.1666, 0.057], ["Si", 0.3334, 0.4999, 0.0569], ["Si", 0.4995, 0.8322, 0.0561], ["Si", 0.5004, 0.3344, 0.0562], ["Si", 0.6667, 0.6667, 0.056], ["Si", 0.8336, 0.0003, 0.0559], ["Si", 0.6665, 0.1665, 0.056], ["Si", 0.8327, 0.4997, 0.0557], ["Si", 0.9997, 0.8331, 0.0563], ["Si", 0.9992, 0.3323, 0.0563], ["C", 0.1667, 0.5, 0.0704], ["C", 0.3333, 0.8333, 0.0704], ["C", 0.1667, 1.0, 0.0704], ["C", 0.3333, 0.3333, 0.0704], ["C", 0.5, 0.6667, 0.0704], ["C", 0.5, 0.1667, 0.0704], ["C", 0.6667, 0.5, 0.0704], ["C", 0.8333, 0.8333, 0.0704], ["C", 0.6667, 1.0, 0.0704], ["C", 0.8333, 0.3333, 0.0704], ["C", 0.0, 0.6667, 0.0704], ["C", 0.0, 0.1667, 0.0704], ["Si", 0.1667, 0.5, 0.1128], ["Si", 0.3333, 0.8333, 0.1128], ["Si", 0.1667, 1.0, 0.1128], ["Si", 0.3333, 0.3333, 0.1128], ["Si", 0.5, 0.6667, 0.1128], ["Si", 0.5, 0.1667, 0.1128], ["Si", 0.6667, 0.5, 0.1128], ["Si", 0.8333, 0.8333, 0.1128], ["Si", 0.6667, 1.0, 0.1128], ["Si", 0.8333, 0.3333, 0.1128], ["Si", 0.0, 0.6667, 0.1128], ["Si", 0.0, 0.1667, 0.1128], ["C", 0.1667, 0.6667, 0.1269], ["C", 0.3333, 0.0, 0.1269], ["C", 0.1667, 0.1667, 0.1269], ["C", 0.3333, 0.5, 0.1269], ["C", 0.5, 0.8333, 0.1269], ["C", 0.5, 0.3333, 0.1269], ["C", 0.6667, 0.6667, 0.1269], ["C", 0.8333, 0.0, 0.1269], ["C", 0.6667, 0.1667, 0.1269], ["C", 0.8333, 0.5, 0.1269], ["C", 0.0, 0.8333, 0.1269], ["C", 0.0, 0.3333, 0.1269], ["Si", 0.1667, 0.6667, 0.1692], ["Si", 0.3333, 0.0, 0.1692], ["Si", 0.1667, 0.1667, 0.1692], ["Si", 0.3333, 0.5, 0.1692], ["Si", 0.5, 0.8333, 0.1692], ["Si", 0.5, 0.3333, 0.1692], ["Si", 0.6667, 0.6667, 0.1692], ["Si", 0.8333, 0.0, 0.1692], ["Si", 0.6667, 0.1667, 0.1692], ["Si", 0.8333, 0.5, 0.1692], ["Si", 0.0, 0.8333, 0.1692], ["Si", 0.0, 0.3333, 0.1692], ["C", 1.0, 0.5, 0.1832], ["C", 0.1667, 0.8333, 0.1832], ["C", 0.0, 0.0, 0.1832], ["C", 0.1667, 0.3333, 0.1832], ["C", 0.3333, 0.6667, 0.1832], ["C", 0.3333, 0.1667, 0.1832], ["C", 0.5, 0.5, 0.1832], ["C", 0.6667, 0.8333, 0.1832], ["C", 0.5, 1.0, 0.1832], ["C", 0.6667, 0.3333, 0.1832], ["C", 0.8333, 0.6667, 0.1832], ["C", 0.8333, 0.1667, 0.1832], ["Si", 1.0, 0.5, 0.2256], ["Si", 0.1667, 0.8333, 0.2256], ["Si", 0.0, 0.0, 0.2256], ["Si", 0.1667, 0.3333, 0.2256], ["Si", 0.3333, 0.6667, 0.2256], ["Si", 0.3333, 0.1667, 0.2256], ["Si", 0.5, 0.5, 0.2256], ["Si", 0.6667, 0.8333, 0.2256], ["Si", 0.5, 1.0, 0.2256], ["Si", 0.6667, 0.3333, 0.2256], ["Si", 0.8333, 0.6667, 0.2256], ["Si", 0.8333, 0.1667, 0.2256], ["C", 0.1667, 0.6667, 0.2397], ["C", 0.3333, 0.0, 0.2397], ["C", 0.1667, 0.1667, 0.2397], ["C", 0.3333, 0.5, 0.2397], ["C", 0.5, 0.8333, 0.2397], ["C", 0.5, 0.3333, 0.2397], ["C", 0.6667, 0.6667, 0.2397], ["C", 0.8333, 0.0, 0.2397], ["C", 0.6667, 0.1667, 0.2397], ["C", 0.8333, 0.5, 0.2397], ["C", 0.0, 0.8333, 0.2397], ["C", 0.0, 0.3333, 0.2397], ["H", 0.1667, 0.6667, 0.2637], ["H", 0.3333, 0.0, 0.2637], ["H", 0.1667, 0.1667, 0.2637], ["H", 0.3333, 0.5, 0.2637], ["H", 0.5, 0.8333, 0.2637], ["H", 0.5, 0.3333, 0.2637], ["H", 0.6667, 0.6667, 0.2637], ["H", 0.8333, 0.0, 0.2637], ["H", 0.6667, 0.1667, 0.2637], ["H", 0.8333, 0.5, 0.2637], ["H", 0.0, 0.8333, 0.2637], ["H", 0.0, 0.3333, 0.2637], ["O", 0.7881, 0.758, 0.7944], ["O", 0.8569, 0.6221, 0.8771], ["Al", 0.1369, 0.1533, 0.7362], ["Al", 0.4363, 0.0767, 0.7982], ["Al", 0.2168, 0.5015, 0.6755], ["O", 0.1444, 0.7837, 0.7445], ["Al", 0.6581, 0.6169, 0.734], ["O", 0.7491, 0.4522, 0.8126], ["N", 0.9569, 0.4512, 0.748], ["O", 0.3265, 0.1785, 0.9654], ["O", 0.8249, 0.1691, 0.9606], ["N", 0.9621, 0.9535, 0.7515], ["Al", 0.4021, 0.3504, 0.7802], ["Al", 0.3218, 0.902, 0.7308], ["O", 0.3532, 0.5081, 0.7], ["N", 0.5189, 0.4911, 0.853], ["Si", 0.6273, 0.9839, 0.8712], ["N", 0.105, 0.6186, 0.9051], ["Al", 0.4797, 0.1606, 0.6696], ["N", 0.4217, 0.2417, 0.8104], ["Al", 0.1715, 0.4947, 0.8848], ["O", 0.6555, 0.3013, 0.7423], ["O", 0.5181, 0.9929, 0.9631], ["O", 0.288, 0.3985, 0.8014], ["Al", 0.0027, 0.8375, 0.9467], ["O", 0.7734, 0.325, 0.913], ["Al", 0.7123, 0.0126, 0.6682], ["O", 0.8153, 0.6577, 0.6498], ["O", 0.5009, 0.4725, 0.6513], ["O", 0.781, 0.1168, 0.7466], ["Al", 0.8272, 0.8117, 0.6757], ["N", 0.8278, 0.6135, 0.7425], ["Al", 0.6688, 0.5606, 0.8829], ["Al", 0.9161, 0.3285, 0.935], ["N", 0.0364, 0.0128, 0.962], ["O", 0.2099, 0.3598, 0.6514], ["O", 0.6082, 0.2789, 0.8614], ["O", 0.9527, 0.4472, 0.8542], ["Al", 0.5968, 0.6981, 0.7833], ["O", 0.6304, 0.3167, 0.6482], ["O", 0.165, 0.3255, 0.8597], ["Al", 0.6642, 0.6202, 0.941], ["O", 0.1867, 0.1695, 0.697], ["N", 0.489, 0.5318, 0.9615], ["O", 0.1471, 0.5554, 0.802], ["N", 0.5204, 0.0041, 0.655], ["Al", 0.7846, 0.1314, 0.8165], ["Al", 0.6763, 0.4856, 0.6731], ["O", 0.9972, 0.8522, 0.6969], ["N", 0.3374, 0.0174, 0.6976], ["O", 0.009, 0.3189, 0.9036], ["O", 0.0611, 0.9666, 0.8103], ["O", 0.2023, 0.182, 0.9155], ["O", 0.3051, 0.514, 0.9127], ["N", 0.6123, 0.7674, 0.7431], ["O", 0.7908, 0.9553, 0.6967], ["O", 0.9961, 0.4992, 0.6477], ["Al", 0.9857, 0.7977, 0.7346], ["O", 0.6974, 0.7127, 0.9063], ["N", 0.9576, 0.012, 0.8792], ["N", 0.8353, 0.685, 0.9607], ["O", 0.3281, 0.1635, 0.6497], ["Al", 0.6634, 0.9932, 0.9455], ["N", 0.6321, 0.8368, 0.8592], ["O", 0.6284, 0.4612, 0.9174], ["O", 0.9794, 0.6385, 0.794], ["Si", 0.4481, 0.1253, 0.878], ["Al", 0.9844, 0.1918, 0.8739], ["Al", 0.1494, 0.6491, 0.9438], ["Si", 0.9095, 0.3729, 0.6738], ["O", 0.8391, 0.0175, 0.8], ["O", 0.1346, 0.7917, 0.8575], ["Al", 0.3124, 0.3071, 0.8431], ["Si", 0.613, 0.304, 0.9271], ["Si", 0.0275, 0.7019, 0.8867], ["O", 0.6736, 0.8498, 0.9628], ["N", 0.1863, 0.3325, 0.9626], ["N", 0.4561, 0.6863, 0.8074], ["N", 0.281, 0.1055, 0.8625], ["O", 0.1912, 0.8534, 0.6516], ["N", 0.8039, 0.4276, 0.6924], ["N", 0.7848, 0.1458, 0.8584], ["O", 0.0897, 0.2634, 0.7529], ["O", 0.3093, 0.6441, 0.8596], ["O", 0.3233, 0.2276, 0.7491], ["Al", 0.6399, 0.1412, 0.7602], ["O", 0.3068, 0.9151, 0.8162], ["Al", 0.4859, 0.6599, 0.8471], ["Si", 0.3255, 0.4934, 0.947], ["O", 0.052, 0.4072, 0.6929], ["Al", 0.4155, 0.6627, 0.7268], ["Al", 0.7937, 0.3167, 0.8718], ["O", 0.6853, 0.6366, 0.695], ["Al", 0.3167, 0.8109, 0.8492], ["N", 0.466, 0.9778, 0.8671], ["Al", 0.1289, 0.0379, 0.8913], ["Al", 0.774, 0.8791, 0.8873], ["Al", 0.1792, 0.953, 0.8341], ["Al", 0.3441, 0.8567, 0.6726], ["O", 0.1428, 0.7969, 0.9631], ["O", 0.0596, 0.8502, 0.9085], ["N", 0.4761, 0.1593, 0.9138], ["N", 0.5689, 0.5177, 0.7696], ["Al", 0.7825, 0.9511, 0.7362], ["O", 0.9032, 0.2989, 0.7994], ["O", 0.6883, 0.9852, 0.9074], ["Si", 0.8208, 0.452, 0.7302], ["N", 0.8366, 0.2004, 0.6547], ["Si", 0.1836, 0.1739, 0.9503], ["Si", 0.9223, 0.9328, 0.7907], ["Al", 0.343, 0.3392, 0.6787], ["Al", 0.5837, 0.376, 0.8309], ["Al", 0.7936, 0.5903, 0.7851], ["O", 0.3114, 0.6709, 0.6526], ["O", 0.2956, 0.6311, 0.9632], ["Al", 0.9505, 0.2884, 0.7608], ["O", 0.4925, 0.3121, 0.6953], ["N", 0.4422, 0.0461, 0.7559], ["Al", 0.4499, 0.1945, 0.7295], ["O", 0.2898, 0.6028, 0.7573], ["O", 0.6553, 0.3253, 0.9629], ["O", 0.6214, 0.1106, 0.7999], ["O", 0.0015, 0.4828, 0.9618], ["O", 0.0012, 0.9774, 0.6511], ["Al", 0.1553, 0.0008, 0.6775], ["Si", 0.2969, 0.5565, 0.7935], ["Al", 0.9467, 0.4765, 0.8155], ["O", 0.3663, 0.7843, 0.7084], ["O", 0.6906, 0.8482, 0.6497], ["Al", 0.0948, 0.617, 0.7667]]}, "definitions": "The barrier for holes is the channel's valence edge less the insulator's, and that for electrons is the insulator's conduction edge less the channel's. By our own rule, the glass's valence edge passes over one filled level for every 20 anions, which in oxides usually puts it 0.2 to 0.7 eV under the highest, and with nitrogen can put it further. Its conduction edge passes over up to as many empty levels that are spread over fewer than ten atoms.", "run_times": ["r²SCAN and HSE06 on the channel's crystal (8 atoms): 8 s on 16 vCPUs (Intel Xeon).", "melt, quench and vibrations of the glass with PET-MAD, 6 runs (127 atoms): 1,505 to 2,962 s each on 4 vCPUs (AMD EPYC, Intel Xeon).", "r²SCAN relaxation of the glass in the DFT code, 6 runs (127 atoms): 155 to 329 s each on 16 vCPUs (Intel Xeon).", "levels of the glass in the DFT code, once with HSE06 and twice with dielectric-dependent PBE0, 6 runs (127 atoms): 204 to 456 s each on 16 vCPUs (Intel Xeon).", "melt and quench of the insulator on the channel with PET-MAD, 10 runs (298 atoms): 850 to 2,720 s each on 16 vCPUs (AMD EPYC, Intel Xeon).", "r²SCAN relaxation of the stack in the DFT code, 10 runs (394 atoms): 168 to 288 s each on 16 vCPUs (Intel Xeon)."]}